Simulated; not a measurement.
{"formula": "Tl2Pb2Te3", "space_group": "C2/m", "property": "electric field gradients and quadrupole couplings", "method": {"name": "r²SCAN+rVV10", "program": "dft", "known_error": "In our tests on 74 crystals, 83 quadrupole couplings of various elements lay typically 10% from the measured ones, and within 25% four times in five, though small ones can be far off."}, "notes": ["The gradients are for atoms at rest. Vzz is the tensor's principal value of largest size. A site's number counts its element's sites in the structure's order.", "Spin–orbit coupling is left out, which can move the gradients at and beside Tl, Pb and Te. In our tests it moved some heavy elements' by next to nothing, and Bi's in Bi₂Se₃ by over half.", "We haven't compared a gradient at Tl and Pb with measurement, so the known error doesn't cover it.", "The remaining notes are on the crystal's structure and ground state.", "The ground state's two gaps alone don't show whether spin–orbit coupling has inverted the bands.", "Without spin–orbit coupling, the gap in r²SCAN+rVV10 of a compound of Pb, Bi or Po can be far wider than the real one, as it is in PbTe and Bi₂Te₃.", "With spin–orbit coupling a gap in r²SCAN+rVV10 is usually too narrow, unless the bands are inverted, so it needn't be nearer the real one than the gap without."], "structure": {"cell": {"a": 15.307, "b": 4.617, "c": 6.982, "beta": 91.23}, "sites": [["Tl", "4i", 0.1034, 0, 0.4173], ["Pb", "4i", 0.3651, 0, 0.1368], ["Te", "2a", 0, 0, 0], ["Te", "4i", 0.2765, 0, 0.7513]], "relaxed_in": "r²SCAN+rVV10", "starting_structure": "a calculated one from the Alexandria database"}, "values": {"sites": {"Tl": {"Vzz_1e21_V_per_m2": -5.47, "asymmetry": 0.31}, "Pb": {"Vzz_1e21_V_per_m2": -19.1, "asymmetry": 0.03, "Vzz_axis": "towards a neighbouring Te"}, "Te1": {"Vzz_1e21_V_per_m2": -10.5, "asymmetry": 0.08}, "Te2": {"Vzz_1e21_V_per_m2": 8.68, "asymmetry": 0.18}}}, "ground_state": {"method": "r²SCAN+rVV10", "program": "dft", "energy_above_hull_meV_per_atom": 66, "magnetic_order": "none"}, "notes_on_the_results": {"notes": ["By Löwdin's projections, Pb's p orbital along the axis of Vzz holds 0.64 electrons, and the two across it 0.59 each on average. These counts move charge from anions to cations, so they compare only between sites with like neighbours, and to about 0.03 electron. In our tests an imbalance of under 0.2 electron followed the gradient poorly."]}, "run_times": {"this_property": ["r²SCAN+rVV10 single point with electric field gradients (7 atoms, 162 k-points): 31 s on 4 vCPUs (Intel Xeon).", "r²SCAN+rVV10 single point (7 atoms, 162 k-points): 38 s on 4 vCPUs (Intel Xeon).", "Together these used 4.6 vCPU-minutes."]}}